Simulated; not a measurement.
{"step": "RuCl2(CO)3* → RuCl2(CO)2* + CO*", "covered_by": "Cl*, 5 in the cell, or 5.1 a nm²", "face": "CsCl-type RuSi(110)", "about": "Part of a network of reactions for the thermal atomic layer deposition of RuSi on itself. The slab was cut from the crystal at rev-vdW-DF2's lattice (a = 2.931 Å), and is 6.3 Å thick, with its lowest 50% of atoms held and Ru and Si outermost. In rev-vdW-DF2 it had the lowest surface energy of 8 endings of 5 low-index faces that aren't polar, each in its smallest cell, at chemical potentials midway between those of the film's equilibria with its two neighbouring solids. In rev-vdW-DF2's tests of this slab with Cl, CO and an adatom, a finer k-mesh than the energies' moved an energy of adsorption by up to 0.03 eV (1.5%), a wider cell (where the site was the same) by 0.02 eV (1.1%), and more held layers by 0.04 eV (2.2%), where the percentages are of those energies' mean size. The film is taken to be this form of the crystal, though it may grow in another, or be amorphous.", "method": "Plane-wave PAW DFT in our DFT code. rev-vdW-DF2 made the structures and vibrations, from starts that learned potentials proposed, and r²SCAN+rVV10, optB88-vdW and RPBE are single points on those structures. optB88-vdW is close kin to rev-vdW-DF2, so their agreement shows little. RPBE has no dispersion, so it binds large fragments too weakly, to the slab and to each other. A star marks what is adsorbed. Energies are electronic, with no zero-point energy unless they say so. PET-MAD ran with D3 dispersion. The slab is Ru32Si32, with its lowest 32 atoms held, in a cell of 0.97 nm² by 25 Å, with a dipole correction. Its k-mesh is 2×2 shifted for structures and 3×3 for energies, which are extrapolated from a Gaussian smearing of 0.2 eV. Each energy had a search for lower electronic states. rev-vdW-DF2's also tested for a magnet, and the other methods have spin only where it found one. In a bond or a structure the slab's atoms are marked (s) and the layer's (l), and z is from the slab's highest atom under the layer alone. Atoms count as bonded within 1.22 times the sum of their covalent radii plus 0.1 Å, and hollows of different stacking aren't told apart. Wavenumbers are with the slab held still, so by the reduced mass the stretch of a bond to one of its atoms is too low, by up to about half where that atom is much the lighter. The layer is held still too, so the stretch of a heavy atom's bond to one of its light atoms can be several times too low. The layer's copies are spectators, and whatever the equation names is added to them. Every structure has that same count, which stay whole on the slab but are arranged anew, and its energy is taken against the layer alone, as its own search arranged it, which needn't be the lowest way. What is added can squeeze the spectators into the rest of a small cell, which can cost more than on a wide face at this coverage. Only a metal atom that is added, bare or in a complex, may bond to spectators, and not if one of its ligands is their like. Any other bond to one counts as another species, and so as another step. Whether such a layer would form, or last at a process's temperature, isn't tested here. Each reactant and product is at its lowest found, in a cell of its own with the whole layer. But RuCl2(CO)3* was sought by landing the free molecule, so a lower form may lie behind a barrier. A path may pass through such a form, and the values still count from the given one.", "the_layer_alone_in_rev-vdW-DF2": {"copies_by_their_bonds": {"Cl to 2 Ru and 1 Si": 3, "Cl to 1 Ru and 1 Si": 2}}, "search": "The learned potential PET-MAD began 18 scans and 40 guesses with the bonds half made, tried tops in 64 further arrangements of the spectators, and refined the lowest. DFT tried 3 of its lowest paths, and a lower one may exist. Moves between sites, of the spectators too, are taken to be faster than the step.", "known_errors": ["Against 15 barriers of small molecules on Ru, Rh, Ir and NiAl, derived from measurements (three are those of functionals that match molecular beams, one of them RPBE), the mean absolute error was 0.41 eV (46% of the mean size) in rev-vdW-DF2, 0.50 (55%) in r²SCAN+rVV10, 0.35 (39%) in optB88-vdW and 0.16 (18%) in RPBE. On average rev-vdW-DF2 put the 7 from the gas 0.56 eV (77%) too low, the 5 splittings on the surface 0.29 eV (31%) too low and the 3 recombinations 0.28 eV (22%) too high. In rev-vdW-DF2, 29 differences between them of over 0.2 eV (0.87 on average) were 58% off, and 86% had the right sign. So rev-vdW-DF2 missed our pass mark (0.2 eV and 25%, with differences under 50% off and 85% right in sign). RPBE met it. Trends between faces are barely tested. No measured case had a halogen, a precursor or a large ligand, or was on Mo or a silicide.", "In all 26 whole reactions that were checked against tabulated enthalpies (of metal halides, carbonyls and RuO₄), all four methods put the way from the gaseous precursor to the film too far uphill, by a mean 1.6 to 1.9 eV a molecule (47% to 57% of the mean size). Their spread doesn't show this error, and how it's shared among the steps is unknown.", "That check is of clean faces. Among spectators only two values were checked, water's binding among O on Ru and CO's barrier to burning among O on Rh (with 0.44 of a layer, against the measured 0.5), and the mean absolute error was 0.18 eV (20% of the mean size) in rev-vdW-DF2, 0.33 (37%) in r²SCAN+rVV10, 0.18 (21%) in optB88-vdW and 0.27 (30%) in RPBE. These are too few for a pass.", "A lower arrangement may exist. A fragment that is no step's reactant has seldom had such a start.", "Of 161 random states and tops on covered faces, a search twice as long from another seed found one lower by over 0.1 eV for 29 (18%), by 1.12 eV at most, and only a higher one for 25. It found one for 1 of the 2 that had none.", "In 14 random cases with no spin in the narrower cells, VASP's r²SCAN+rVV10 gave the saddles' heights over their two ends within 0.008 eV of this program's on average (1.0% of their mean size), and 0.04 eV at worst."], "outcome": "The top is a saddle that was converged on DFT's forces, with a negative curvature along its mode. DFT relaxations from its two sides gave the structures before and after it. Those could stop at 0.05 eV/Å, so either may be a shelf and no true minimum. The Ru–C distance is already 2.76 Å in the minimum before this saddle, which is past what counts as a bond. DFT also followed that first stretch, and its top lies 0.15 eV lower in rev-vdW-DF2.", "top_above_the_reactants_eV": {"covered": {"rev-vdW-DF2": 0.61, "r²SCAN+rVV10": 0.64, "optB88-vdW": 0.71, "RPBE": 0.6, "range": "0.11 eV, 17% of their mean size (0.10 eV without RPBE)"}, "clean": {"rev-vdW-DF2": 0.51, "r²SCAN+rVV10": 0.48, "optB88-vdW": 0.44, "RPBE": 0.35}}, "top_above_the_free_molecule_eV": {"covered": {"rev-vdW-DF2": -1.45, "r²SCAN+rVV10": -1.4, "optB88-vdW": -1.55, "RPBE": 1.17, "range": "2.72 eV, 195% of their mean size (0.15 eV without RPBE)", "signs": "differ, but only by RPBE's"}, "clean": {"rev-vdW-DF2": -2.65, "r²SCAN+rVV10": -2.89, "optB88-vdW": -2.65, "RPBE": -0.83}}, "rise_of_the_top_from_the_clean_face_eV": {"rev-vdW-DF2": 1.2, "r²SCAN+rVV10": 1.49, "optB88-vdW": 1.1, "RPBE": 2.0, "range": "0.90 eV, 62% of their mean size (0.39 eV without RPBE)", "signs": "agree"}, "entrance": "PET-MAD pressed the molecule through the layer onto the slab and lifted it off in several ways, and DFT relaxed only the highest point of the lowest one or two, with the height of its centre held and springs that keep its bonds from stretching far, which can raise it. A point whose layer then moved by over 0.8 Å is passed over, so the easiest way in may be lower. It lay 3.8 Å from the slab, and at -0.12 eV against the free molecule in rev-vdW-DF2. So no clear barrier over the gas was seen, but the potential may hide one further in. The layer moved by up to 0.4 Å in that relaxation, so a point further in may lie higher.", "rates": {"about": "By transition-state theory, at kT/h over the highest in free energy of the top and the two sides, with no tunnelling, diffusion or count of equivalent paths. Where two fragments meet, a constant is per site, and is to be multiplied by both coverages. The adsorbate's atoms vibrate harmonically on a rigid slab, with imaginary modes and those under 50 cm⁻¹ raised to that, which understates the entropy of what is loosely bound. They leave out the layer's own vibrations and the entropy of its arrangements. The products apart have no energy here, so no rise to them is counted.", "°C": [200, 300, 400], "forward": {"rev-vdW-DF2_zero_point_change_to_the_top_eV": 0.0, "rev-vdW-DF2_prefactor_over_the_top_at_300_°C_per_s": "2.0e+12", "log10_rate_constant_per_s": {"rev-vdW-DF2": [5.8, 6.9, 7.7], "r²SCAN+rVV10": [5.5, 6.7, 7.5], "optB88-vdW": [4.7, 6.1, 7.0], "RPBE": [5.9, 7.0, 7.8], "range": [1.2, 0.9, 0.8], "range_without_RPBE": [1.1, 0.8, 0.7]}}, "from_the_gas": {"about": "Of an ideal gas that is trapped at every collision, and then either leaves or takes this step, on 15 sites a nm². It assumes a free way to where the path begins, which may be a ready hole in the layer, so the real chance may be orders of magnitude lower.", "collisions_per_site_and_s_at_10_Pa": [5000.0, 4600.0, 4200.0], "log10_chance_per_collision_if_the_way_in_is_free": {"rev-vdW-DF2": [0.0, 0.0, 0.0], "r²SCAN+rVV10": [0.0, 0.0, 0.0], "optB88-vdW": [0.0, 0.0, 0.0], "RPBE": [-20.7, -18.4, -16.7], "range": [20.7, 18.4, 16.7], "range_without_RPBE": [0.0, 0.0, 0.0]}}}, "in_rev-vdW-DF2": {"apart": {"RuCl2(CO)3*": "Ru to 2 Ru and 1 Si; C to 1 Ru; Cl to 1 Ru (×2)"}, "along_the_path": {"before": {"eV_against_the_top_on_the_structures_mesh": -0.18, "parting_Ru1–C2_Å": 2.76, "bonded": "Ru to 2 Ru and 2 Si; C to 1 Ru; Cl to 1 Ru (×2)"}, "top": {"eV_against_the_top_on_the_structures_mesh": 0.0, "parting_Ru1–C2_Å": 3.01, "bonded": "Ru to 1 Ru and 2 Si; C to 1 Ru; Cl to 1 Ru (×2)"}, "after": {"eV_against_the_top_on_the_structures_mesh": -0.03, "parting_Ru1–C2_Å": 3.06, "bonded": "Ru to 1 Ru and 2 Si; C to 1 Ru; Cl to 1 Ru (×2)"}}, "at_the_top": {"bonds_to_the_slab_Å": {"Ru1–Si(s)": [2.55, 2.9], "Ru1–Ru(s)": [2.9], "C2–Ru(s)": [1.9], "Cl8–Ru(s)": [2.48], "Cl9–Ru(s)": [2.46]}, "own_bonds_Å": {"C2–O3": 1.15, "Ru1–C4": 1.89, "C4–O5": 1.15, "Ru1–C6": 1.89, "C6–O7": 1.15, "Ru1–Cl8": 2.53, "Ru1–Cl9": 2.37}, "bader_charge_e": -0.59, "bader_charges_e": {"Ru1": 0.59, "C2": 0.9, "O3": -1.09, "C4": 0.98, "O5": -1.07, "C6": 0.97, "O7": -1.08, "Cl8": -0.42, "Cl9": -0.38}, "work_function_eV": {"the_layer_alone": 5.46, "with_it": 5.91}, "wavenumbers_cm-1": "46 65 79 87 99 114 123 138 168 189 198 208 218 244 296 380 402 419 426 450 457 482 498 554 1974 1985 2037", "to_the_nearest_spectators_Å": ["C6–Cl(l) 2.84", "Cl8–Cl(l) 3.07", "Cl9–Cl(l) 3.36"], "structure_Å": "Ru1 0.00 0.00 2.16; C2 2.61 -1.47 1.91; O3 2.91 -1.73 2.99; C4 0.18 -1.16 3.63; O5 0.24 -1.87 4.53; C6 1.49 0.90 2.89; O7 2.37 1.24 3.55; Cl8 -2.19 -1.25 2.19; Cl9 -1.55 1.78 2.38; Si(s) 1.28 1.42 -0.03; Si(s) -0.40 -1.03 -0.13; Ru(s) -1.24 1.43 -0.03; Ru(s) 2.16 -1.06 0.11; Ru(s) -2.94 -0.96 -0.16; Cl(l) 1.12 3.61 2.11; Cl(l) -4.76 -2.94 2.14; Cl(l) -2.20 5.05 2.02"}}, "notes": ["In RPBE the reactant lies above the free molecule at this structure, so barriers and rates from that state mean little there."], "doubts": ["Some of these results are doubtful; see the notes after them."], "notes_on_the_results": {"doubts": ["RuCl2(CO)3*, with the layer, moves an atom of the slab by about 0.76 Å, so it doesn't simply lie on the face as that was cut.", "In rev-vdW-DF2 1 of 6 starts of RuCl2(CO)3* didn't stay as they were. The lowest of those bonded to a spectator, or changed or pushed off one, 0.59 eV above the given state.", "On a rigid slab the saddle has no imaginary mode, so its lowest one is left out of the rates."]}, "run_times": ["a search for a fragment's layers with the learned potential PET-MAD (80 atoms): 1,948 s on 16 vCPUs (AMD EPYC).", "anneals by molecular dynamics, and relaxations with a learned potential, and not DFT (69 atoms): 98 s on one shared H100.", "relaxations with a learned potential, and not DFT (69 atoms): 1 s on one shared H100.", "rev-vdW-DF2 relaxation of a slab in our DFT code, 5 runs (69 atoms): 47 to 102 s each on 16 vCPUs (AMD EPYC, Intel Xeon).", "rev-vdW-DF2 single point on a slab in our DFT code, with a search for lower electronic states, 4 runs (69 to 78 atoms): 21 to 232 s each on 16 vCPUs (AMD EPYC).", "a search for a fragment's poses with the learned potential PET-MAD (73 atoms): 981 s on 16 vCPUs (AMD EPYC).", "a search for a step's saddles with the learned potential PET-MAD, 2 runs (73 to 78 atoms): 931 to 1,391 s each on 16 vCPUs (AMD EPYC, Intel Xeon).", "a search for a fragment's poses among spectators with the learned potential PET-MAD (78 atoms): 731 s on 16 vCPUs (Intel Xeon).", "rev-vdW-DF2 search for a saddle and its ends in our DFT code, with the learned potential PET-MAD choosing the steps, 2 runs (78 atoms): 572 to 835 s each on 16 vCPUs (AMD EPYC).", "r²SCAN+rVV10 single point on a slab in our DFT code, with a search for lower electronic states, 2 runs (69 to 78 atoms): 119 to 411 s each on 16 vCPUs (AMD EPYC, Intel Xeon).", "optB88-vdW single point on a slab in our DFT code, with a search for lower electronic states, 2 runs (69 to 78 atoms): 66 to 111 s each on 16 vCPUs (Intel Xeon).", "RPBE single point on a slab in our DFT code, with a search for lower electronic states, 2 runs (69 to 78 atoms): 25 to 108 s each on 16 vCPUs (AMD EPYC, Intel Xeon).", "rev-vdW-DF2 force constants of an adsorbate by finite differences in our DFT code, 2 runs (78 atoms): 277 to 445 s each on 16 vCPUs (AMD EPYC, Intel Xeon)."]}